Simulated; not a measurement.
{"formula": "Pd3As", "space_group": "I-4", "property": "electric field gradients and quadrupole couplings", "method": {"name": "r²SCAN", "program": "dft", "known_error": "In our tests on 74 crystals, 83 quadrupole couplings of various elements lay typically 10% from the measured ones, and within 25% four times in five, though small ones can be far off."}, "notes": ["The gradients are for atoms at rest. Vzz is the tensor's principal value of largest size. A coupling is the size of eQVzz/h, for the isotope's tabulated quadrupole moment Q (Stone, IAEA, INDC(NDS)-0833, 2021). A site's number counts its element's sites in the structure's order."], "caution": "Some of these results are doubtful; see the notes after them.", "structure": {"cell": {"a": 10.06, "c": 4.842}, "sites": [["Pd", "8g", 0.0322, 0.1352, 0.2273], ["Pd", "8g", 0.076, 0.6119, 0.0103], ["Pd", "8g", 0.1723, 0.7208, 0.4947], ["As", "8g", 0.0446, 0.2181, 0.7297]], "relaxed_in": "r²SCAN", "starting_structure": "a calculated one from the Materials Project"}, "values": {"sites": {"Pd1": {"Vzz_1e21_V_per_m2": null}, "Pd2": {"Vzz_1e21_V_per_m2": null}, "Pd3": {"Vzz_1e21_V_per_m2": null}, "As": {"Vzz_1e21_V_per_m2": -2.19, "asymmetry": 0.37, "Vzz_axis": "at 76° to its shortest bond (to Pd)", "isotope": "75As", "quadrupole_coupling_size_MHz": 16.5, "highest_NQR_line_MHz": 8.41}}}, "ground_state": {"method": "r²SCAN", "program": "dft", "energy_above_hull_meV_per_atom": 0, "magnetic_order": "none"}, "notes_on_the_results": {"notes": ["In 10²¹ V/m², Vzz comes out as +4.5 (asymmetry 0.75) at Pd1, +6.7 (asymmetry 0.52) at Pd2 and −5.67 (asymmetry 0.29) at Pd3. That isn't given as a value, since it's what is left of large parts that cancel, on which our codes have disagreed.", "By Löwdin's projections, As's p orbital along the axis of Vzz holds 1.17 electrons, and the two across it 1.15 each on average. These counts move charge from anions to cations, so they compare only between sites with like neighbours, and to about 0.03 electron. In our tests an imbalance of under 0.2 electron followed the gradient poorly.", "The remaining notes are on the crystal's structure and ground state.", "Learned potentials relaxed some other structures of this formula and put them higher, and DFT didn't calculate them, so one may still be lower."]}, "run_times": {"this_property": ["r²SCAN single point with electric field gradients, 2 runs (16 atoms): 27 s (375 k-points) and 44 s (1,029 k-points) on 16 vCPUs (AMD EPYC).", "r²SCAN single point (16 atoms, 375 k-points): 28 s on 16 vCPUs (AMD EPYC).", "Together these used 26 vCPU-minutes."]}}